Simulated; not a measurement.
{"formula": "Sc6CoRh5", "space_group": "Cmmm", "property": "magnetocrystalline anisotropy and orbital moments", "method": {"name": "r²SCAN with spin–orbit coupling, in the projected form, by second variation, summed by tetrahedra", "program": "dft", "known_error": "On 20 ferromagnetic metals in our tests, given their measured structures and orders, it had the measured easy direction for 16 and the anisotropy constant within a factor of two for 10, but another order can reverse its sign. r²SCAN has no unique form for spins that can tilt. On 60 random magnets with small cells, in the DFT code but with smearing, older PAW data and coarser k-meshes, the spin–orbit part in its multicollinear form, which we trust less, differed from the projected form's by a median of 21%, and had the other sign for 6. In the projected form, second variation came within 10% of self-consistent runs for 56 of the 58 of those that had both."}, "notes": ["The anisotropy is for 0 K, and includes the dipolar energy. We haven't tested the orbital moments against measurements.", "An element's sites are numbered as they come in the structure.", "The remaining notes are on the crystal's structure and ground state.", "r²SCAN puts the magnetic metals Cr, Fe and Co too low in energy beside many of their compounds, so one that has been made can seem unstable, most of all where that element is among its competing phases.", "r²SCAN can give a metal moments that are too large, or that the real one lacks, and can choose the wrong order."], "structure": {"cell": {"a": 4.525, "b": 13.575, "c": 6.41}, "sites": [["Sc", "4k", 0, 0, 0.2465], ["Sc", "8n", 0, 0.3347, 0.248], ["Co", "2b", 0.5, 0, 0], ["Rh", "2c", 0.5, 0, 0.5], ["Rh", "4i", 0, 0.1663, 0], ["Rh", "4j", 0, 0.1672, 0.5]], "relaxed_in": "r²SCAN", "starting_structure": "a calculated one from the Alexandria database"}, "values": {"anisotropy_constant_MJ_per_m3": 0.006, "anisotropy_energy_meV_per_magnetic_atom": 0.0073, "hard_axis": "c", "direction_is_clear_of_the_k_point_error": false, "orbital_moments_μB": {"spins along b": {"Sc1": -0.005, "Sc2": -0.001, "Co": 0.044, "Rh1": 0.007, "Rh2": 0.008, "Rh3": 0.005}, "spins along a": {"Sc1": -0.002, "Sc2": -0.003, "Co": 0.043, "Rh1": 0.007, "Rh2": 0.008, "Rh3": 0.005}}}, "ground_state": {"method": "r²SCAN", "program": "dft", "energy_above_hull_meV_per_atom": 3, "magnetic_order": "ferromagnetic"}, "notes_on_the_results": {"notes": ["Spin–orbit coupling is added to the collinear state by second variation. In r²SCAN the spin moments within atomic spheres are Sc1 −0.10, Sc2 −0.07, Co 1.35, Rh1 0.05, Rh2 0.13, Rh3 −0.06 μB.", "The easiest direction comes out as b. Spins along a cost 0.0073 meV per magnetic atom more, and along c, the hardest, 0.2717. The barrier between the first two is K = 0.0060 MJ/m³, to within about 0.0097 from the k-points and how they are summed. K is too near its error, so which direction is easier isn't settled.", "In meV per magnetic atom, the energy along a less that along b is made of +0.0056 from spin–orbit coupling in second variation with smearing, +0.0023 from removing the smearing and −0.0006 from the dipolar fields between the atoms (without a sample's shape). Half the change in each element's spin–orbit energy is Sc +0.0025, Co +0.0010, Rh +0.0023. That splits what two elements cause together equally between them, and would add up to the first part if second order were exact.", "Orbital moments are means over a site's atoms, projected on orthogonalised (Löwdin) atomic orbitals, in second variation, and positive where parallel to the atom's spin.", "The dipolar part is summed over the spin density of the run without spin–orbit coupling. It leaves out each atom's field on itself, taking an atom to be all the points that lie nearest to it.", "In its projected form, r²SCAN sees the spin density only along the direction that is being tested, so a tilt of the spins away from that direction has no exchange field.", "The finest k-mesh has 2,400 points. The directions' energies are summed on it by tetrahedra, which have no smearing but converge more slowly with the k-mesh. The density, the spin and orbital moments and the elements' shares have a Gaussian smearing of 0.1 eV. The PAW data and the cutoff, of 561 eV, are the defaults of the DFT code."]}, "run_times": {"this_property": ["r²SCAN single point (12 atoms, 300 k-points, spin-polarised): 56 s on 8 vCPUs (Intel Xeon).", "NumPy and SciPy, dipolar sum over the spin density: 9 s on 8 vCPUs (Intel Xeon).", "r²SCAN single point with force-theorem magnetic anisotropy, continued from the converged state (12 atoms, 300 k-points, 2,400-point k-mesh for the non-self-consistent bands, spin-polarised): 7.2 min on 8 vCPUs (Intel Xeon).", "Together these used 66 vCPU-minutes."]}}